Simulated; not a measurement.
{"formula": "FrYbTe2", "space_group": "R-3m", "property": "band gap", "method": {"name": "HSE06, without phonons or spin–orbit coupling", "program": "dft", "known_error": "We have no test on such magnets, and in our tests on 44 magnetic insulators of 3d metals HSE06 missed the measured gap by 0.7 eV on average."}, "notes": ["Whether the gap is direct is judged in the zone of the magnetic cell, which is twice as large as the crystal's primitive cell and folds its bands.", "Spin–orbit coupling, which is left out, may narrow this gap.", "In our tests on 257 tellurides, it took 0.2 eV off the gap in the median, and up to 0.6.", "HSE06 with spin–orbit coupling isn't set up here for magnets.", "The remaining notes are on the crystal's structure and ground state.", "Nearly all the compounds of Fr from which the hull is built are copies of like elements' compounds, so a missing competing phase is likelier than usual.", "r²SCAN binds trivalent Yb too weakly, by about 0.6 eV for each Yb atom beyond its usual error, and divalent YbCl₂ by 0.4, in our tests against measurement. It also puts Yb's filled 4f levels too high, which narrows the gap of a compound of divalent Yb or closes it.", "r²SCAN+rVV10 can give a metal moments that are too large, or that the real one lacks, and can choose the wrong order."], "caution": "The crystal's structure or ground state is in some doubt; see the notes after the results.", "structure": {"cell": {"a": 4.514, "c": 26.883}, "sites": [["Fr", "3a", 0, 0, 0], ["Yb", "3b", 0, 0, 0.5], ["Te", "6c", 0, 0, 0.2279]], "relaxed_in": "r²SCAN+rVV10", "starting_structure": "a guess, made by putting other elements into another crystal's structure, with its cell estimated from like compounds, by learned potentials and a fit to DFT's volumes"}, "values": {"band_gap_eV": 0.66, "gap_type": "indirect", "least_direct_gap_eV": 0.81, "band_gap_with_spin_orbit_eV": null, "sizes_of_the_largest_moments_within_atomic_spheres_μB": {"Yb": 0.93}}, "ground_state": {"method": "r²SCAN+rVV10", "program": "dft", "energy_above_hull_meV_per_atom": 45, "band_gap_eV": 0.0, "band_gap_with_spin_orbit_eV": 0.0, "magnetic_order": "antiferromagnetic"}, "notes_on_the_results": {"notes": ["The structure was relaxed as a metal's, since r²SCAN+rVV10 leaves it no gap.", "The remaining notes are on the crystal's structure and ground state.", "With an open 4f shell on Yb, the crystal may really have a gap: in our tests r²SCAN left none in NaYbS₂, to which HSE06 gave 2.2 eV."]}, "run_times": {"this_property": ["HSE06 single point with band energies, 6 runs (8 atoms, 36 k-points, spin-polarised): from 15 min (bands at 5 k-points) to 28 min (bands at 15 k-points) on 32 vCPUs (Intel Xeon), summing to 2.2 h."]}}